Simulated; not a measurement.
{"subject": "A step of wet etching: the Si–O bond of Si(OSiH₃)₂(OCH₃)–OSiH₃, attacked in water by OH⁻, with 3 further water molecules", "context": "The cluster is a free molecule that stands for one site of SiO₂, with no lattice to hold it. The etchant is met in TMAH, KOH and ammonia baths. Clusters and etchants are crossed systematically, so this needn't be a workable etch, and one step's rate isn't a film's etch rate.", "cluster_smiles": "CO[Si:1](O[SiH3])(O[SiH3])[O:2][SiH3]", "etchant_smiles": "[OH-:3]", "numbered_atoms": "1 is the centre, 2 leaves it, and 3 or an atom like it attacks. Protons on N, O, S and halogens are free to move, so the names are of the starting forms.", "total_charge": -1, "method": {"search": "A learned potential (OrbMol-v2), with a correction for the solvent that we fitted to DFT, searched at random for the complexes, intermediates and saddles, with protons passing directly or by way of the other molecules. It kept only paths on which the named etchant breaks the named bond, though a water may bind the centre too, and which leave the cluster's other bonds whole. So an attack by another of the molecules, on another bond or on a capping group may be faster. Most of that search ran on a quicker network that we taught to copy the potential, which then refined the lowest. All structures are closed shells, so no path by way of radicals, or of the solid's own electrons and holes, was searched.", "structures_and_vibrations": "B3LYP-D4 in PySCF, in a C-PCM continuum of water with SMD's radii (but at least 2 Å for metals), then converged the lowest candidates, followed each saddle downhill to both its ends by relaxations in short steps, and gave the vibrations, by differences of its forces. Its basis is def2-SVP on H to F, and def2-TZVP on heavier atoms without the main groups' f functions, with diffuse functions on N, chalcogens and halogens. Every structure, vibration and energy here is from DFT or beyond. ", "energies": "Final energies are single points by PySCF, in the def2-TZVPD basis with density fitting, in SMD's continuum of water at 25 °C, with SMD18's radii for Br and I and at least 2 Å for each metal. Elements past Kr have def2's scalar-relativistic core potentials, and there is no other relativity, no spin–orbit coupling and no counterpoise correction. The second continuum is C-PCM, with 1.2 times the van der Waals radii (1.32 Å for H, and at least 2.4 Å for metals) and no surface tensions. The values in a vacuum are on the same structures. There most ions with two or more negative charges don't bind their last electrons, which only the basis holds in. CCSD(T) is a composite estimate of its basis limit in a vacuum, with ωB97M-V's solvation energy added: Hartree–Fock in quadruple zeta, MP2's correlation extrapolated from triple and quadruple zeta (both by PySCF), and Psi4's DLPNO-CCSD(T) less its local MP2 in triple zeta, with its normal cut-offs, but for a tight one on pairs and looser ones on triples. The bases are jun-cc-pV(n+d)Z for H, B to F and Al to Cl, cc-pwCVnZ for the d block, and aug-cc-pwCVnZ less its highest diffuse shell for the heavier p block, with core potentials from Cu on. The d block's outer cores and the heavier p block's d shells are correlated, and other cores are frozen. On 14 small reactions of ours, the local approximation was 0.014 eV (0.6% of their mean size) from canonical CCSD(T) on average, and at most 0.04 eV (3%), and bound every complex a little too weakly.", "charges_and_bond_orders": "Charges, Wiberg's bond orders (both in intrinsic atomic orbitals) and frontier levels are ωB97M-V's in SMD. Atoms are numbered by their lines in that point's own structure, and angles are in degrees.", "free_energies": "A free energy adds to each method's energy the zero-point and thermal terms of a rigid rotor and harmonic oscillator, with Grimme's free-rotor entropy for soft modes, at 1 mol/L. Each state is the lowest arrangement that was found for it, with no symmetry number or entropy of conformers, so values are for one bond. Changes of conformer and of hydrogen bonds, the moves of protons away from an intermediate's centre or within the reactants' and products' complexes, and a metal's uptake of water are all taken to be fast.", "barriers_and_rates": "The barrier is the largest rise in free energy along the path, from the separate reactants, their complex, or any intermediate that is reached before that rise's top. B3LYP-D4, with estimated thermal terms, judges which minima off the path are so reached. But where such a minimum seemed deep enough to raise the barrier, and its way in lay within about 30 kJ/mol of that top, ωB97M-V at 25 °C settles it for all methods. Every method's barrier is along the path that is lowest by ωB97M-V, which needn't be its own lowest. Rates are Eyring's, with no tunnelling or recrossing. The continuum is that of pure water at 25 °C at every temperature, which is a rough stand-in for a hot or concentrated bath, and its own entropy is counted in the energy. Bringing molecules together costs a gas's entropy here, so a barrier from the separate reactants probably grows too fast with temperature, by roughly 15 kJ/mol in 100 K, and these rates give no reliable activation energy."}, "known_errors": "These calculations missed their check against measurements, in every method. On 31 measured rates of molecules in water, ωB97M-V's barriers are 13 kJ/mol (17%) off on average, which is over a hundredfold in rate. It orders 49 of 53 clearly different pairs of molecules' rates rightly, but its differences are about as far off as the measured ones are large. Against 19 etch rates of Si, Ge and their compounds, each taken as one site's barrier, it's 27 kJ/mol (30%) off, and orders only 16 of 21 clear pairs rightly, so it doesn't predict selectivities. Its 22 activation energies are 30 kJ/mol (51%) too low on average. No molecule tested an oxidation, fluoride's attack on Si, or any bond of Si or Ge but Si–O, and nothing tested HfO₂, ZrO₂, a low-k film or any III–V compound but AlN. For Si–O bonds, ωB97M-V's barriers are 13 kJ/mol (19%) too high on average for four methylsiloxanes with H₃O⁺ and OH⁻, but 30 (30%) too low against six etch rates of silica. Water's own path also runs in such a bath, so a barrier above water's doesn't mean that this etchant slows the step. In our own tests, three new searches in place of the one, with an earlier and less thorough way of following them up, moved 102 barriers by 4 kJ/mol (6%) on average, 13 of them by over 10, and by at most 26. Converging and vibrating the structures again in a triple-zeta basis on every atom moved 21 smaller cases' barriers by 1.2 kJ/mol (1.4%) on average, and by at most 4. The forces leave out the grid's response. Adding it, on a finer grid, moved 34 structures' free energies by 0.3 kJ/mol on average (0.4% of a typical barrier), and by at most 3.", "separate_reactants": {"about": "The zero of every level is the cluster alone at 1 mol/L, and the etchant together with its waters at 1 mol/L, each in the continuum.", "cluster": {"centre": "Si3", "centre's_charge": 1.95, "centre's_neighbours": [{"atoms": "Si3–O8", "group": "O(Si), which leaves", "length_ang": 1.622, "bond_order": 0.72, "charge": -1.02, "hydrogen_bonds_accepted": 0}, {"atoms": "Si3–O2", "group": "O(C)", "length_ang": 1.626, "bond_order": 0.74, "charge": -0.76, "hydrogen_bonds_accepted": 0, "angle_from_the_leaving_atom": 110}, {"atoms": "Si3–O4", "group": "O(Si)", "length_ang": 1.621, "bond_order": 0.73, "charge": -1.01, "hydrogen_bonds_accepted": 0, "angle_from_the_leaving_atom": 109}, {"atoms": "Si3–O6", "group": "O(Si)", "length_ang": 1.615, "bond_order": 0.74, "charge": -1.01, "hydrogen_bonds_accepted": 0, "angle_from_the_leaving_atom": 111}], "highest_filled_eV": -10.822, "lowest_empty_eV": 0.774}, "etchant_with_its_waters": {"molecules": "OH⁻ + 3 H₂O", "highest_filled_eV": -9.85}}, "mechanism": "associative: the centre takes a new group, and the bond breaks afterwards", "lowest_path_found": [{"point": "the reactants' complex", "molecules": "Si₄CH₁₂O₄ + OH⁻ + 3 H₂O", "free_energy_at_25_C_kJ_per_mol": {"ωB97M-V": 36.5, "PBE0-D3(BJ)": 38.5, "r²SCAN-D4": 34.3, "LC-ωPBE-D3(BJ)": 41.2, "ωB97M-V in C-PCM": 41.1}, "energy_without_thermal_terms_by_ωB97M-V_kJ_per_mol": -32.2, "centre": "Si3", "centre's_charge": 1.93, "centre's_neighbours": [{"atoms": "Si3–O8", "group": "O(Si), which leaves", "length_ang": 1.621, "bond_order": 0.73, "charge": -1.0, "hydrogen_bonds_accepted": 1}, {"atoms": "Si3–O2", "group": "O(C)", "length_ang": 1.627, "bond_order": 0.73, "charge": -0.74, "hydrogen_bonds_accepted": 1, "angle_from_the_leaving_atom": 107}, {"atoms": "Si3–O4", "group": "O(Si)", "length_ang": 1.623, "bond_order": 0.73, "charge": -1.0, "hydrogen_bonds_accepted": 1, "angle_from_the_leaving_atom": 109}, {"atoms": "Si3–O6", "group": "O(Si)", "length_ang": 1.616, "bond_order": 0.74, "charge": -1.01, "hydrogen_bonds_accepted": 0, "angle_from_the_leaving_atom": 110}]}, {"point": "saddle 1", "what": "Between the two ends of its descents, Si3–O10 forms.", "unstable_mode_per_cm": "155i", "that_mode_mostly_changes": ["Si3–O10"], "free_energy_at_25_C_kJ_per_mol": {"ωB97M-V": 52.6, "PBE0-D3(BJ)": 61.8, "r²SCAN-D4": 50.9, "LC-ωPBE-D3(BJ)": 62.5, "ωB97M-V in C-PCM": 51.2}, "energy_without_thermal_terms_by_ωB97M-V_kJ_per_mol": -26.5, "centre": "Si3", "centre's_charge": 1.89, "centre's_neighbours": [{"atoms": "Si3–O8", "group": "O(Si), which leaves", "length_ang": 1.632, "bond_order": 0.72, "charge": -1.01, "hydrogen_bonds_accepted": 0}, {"atoms": "Si3–O2", "group": "O(C)", "length_ang": 1.673, "bond_order": 0.65, "charge": -0.77, "hydrogen_bonds_accepted": 0, "angle_from_the_leaving_atom": 101}, {"atoms": "Si3–O4", "group": "O(Si)", "length_ang": 1.634, "bond_order": 0.71, "charge": -1.01, "hydrogen_bonds_accepted": 0, "angle_from_the_leaving_atom": 115}, {"atoms": "Si3–O6", "group": "O(Si)", "length_ang": 1.632, "bond_order": 0.71, "charge": -1.01, "hydrogen_bonds_accepted": 0, "angle_from_the_leaving_atom": 118}, {"atoms": "Si3–O10", "group": "OH", "length_ang": 2.446, "bond_order": 0.18, "charge": -0.89, "hydrogen_bonds_accepted": 2, "angle_from_the_leaving_atom": 82}]}, {"point": "intermediate 1", "what": "an adduct", "molecules": "Si₄CH₁₃O₅⁻ + 3 H₂O", "free_energy_at_25_C_kJ_per_mol": {"ωB97M-V": -1.0, "PBE0-D3(BJ)": 10.4, "r²SCAN-D4": 0.8, "LC-ωPBE-D3(BJ)": 8.1, "ωB97M-V in C-PCM": -3.2}, "energy_without_thermal_terms_by_ωB97M-V_kJ_per_mol": -95.5, "centre": "Si3", "centre's_charge": 1.84, "centre's_neighbours": [{"atoms": "Si3–O8", "group": "O(Si), which leaves", "length_ang": 1.757, "bond_order": 0.55, "charge": -1.03, "hydrogen_bonds_accepted": 0}, {"atoms": "Si3–O2", "group": "O(C)", "length_ang": 1.696, "bond_order": 0.63, "charge": -0.72, "hydrogen_bonds_accepted": 1, "angle_from_the_leaving_atom": 89}, {"atoms": "Si3–O4", "group": "O(Si)", "length_ang": 1.777, "bond_order": 0.53, "charge": -1.01, "hydrogen_bonds_accepted": 1, "angle_from_the_leaving_atom": 177}, {"atoms": "Si3–O6", "group": "O(Si)", "length_ang": 1.681, "bond_order": 0.65, "charge": -1.01, "hydrogen_bonds_accepted": 0, "angle_from_the_leaving_atom": 92}, {"atoms": "Si3–O10", "group": "OH", "length_ang": 1.698, "bond_order": 0.67, "charge": -0.87, "hydrogen_bonds_accepted": 1, "angle_from_the_leaving_atom": 88}]}, {"point": "saddle 2", "what": "Between the two ends of its descents, Si3–O8 breaks.", "unstable_mode_per_cm": "161i", "that_mode_mostly_changes": ["Si3–O8"], "free_energy_at_25_C_kJ_per_mol": {"ωB97M-V": 26.5, "PBE0-D3(BJ)": 36.8, "r²SCAN-D4": 27.4, "LC-ωPBE-D3(BJ)": 36.5, "ωB97M-V in C-PCM": 24.6}, "energy_without_thermal_terms_by_ωB97M-V_kJ_per_mol": -57.1, "centre": "Si3", "centre's_charge": 1.88, "centre's_neighbours": [{"atoms": "Si3–O8", "group": "O(Si), which leaves", "length_ang": 2.381, "bond_order": 0.18, "charge": -1.04, "hydrogen_bonds_accepted": 1}, {"atoms": "Si3–O2", "group": "O(C)", "length_ang": 1.68, "bond_order": 0.64, "charge": -0.75, "hydrogen_bonds_accepted": 1, "angle_from_the_leaving_atom": 170}, {"atoms": "Si3–O4", "group": "O(Si)", "length_ang": 1.634, "bond_order": 0.72, "charge": -1.01, "hydrogen_bonds_accepted": 0, "angle_from_the_leaving_atom": 79}, {"atoms": "Si3–O6", "group": "O(Si)", "length_ang": 1.638, "bond_order": 0.69, "charge": -1.01, "hydrogen_bonds_accepted": 0, "angle_from_the_leaving_atom": 85}, {"atoms": "Si3–O13", "group": "OH", "length_ang": 1.645, "bond_order": 0.76, "charge": -0.9, "hydrogen_bonds_accepted": 0, "angle_from_the_leaving_atom": 77}]}, {"point": "the products' complex", "molecules": "Si₃CH₉O₄⁻ + SiH₄O + 3 H₂O", "free_energy_at_25_C_kJ_per_mol": {"ωB97M-V": -11.9, "PBE0-D3(BJ)": -10.6, "r²SCAN-D4": -15.6, "LC-ωPBE-D3(BJ)": -6.6, "ωB97M-V in C-PCM": -13.3}, "energy_without_thermal_terms_by_ωB97M-V_kJ_per_mol": -86.4, "centre": "Si3", "centre's_charge": 1.87, "centre's_neighbours": [{"atoms": "Si3–O8", "group": "OH(Si), which leaves", "length_ang": 3.594, "bond_order": 0, "charge": -0.96, "hydrogen_bonds_accepted": 0}, {"atoms": "Si3–O2", "group": "O(C)", "length_ang": 1.654, "bond_order": 0.68, "charge": -0.74, "hydrogen_bonds_accepted": 1}, {"atoms": "Si3–O4", "group": "O(Si)", "length_ang": 1.644, "bond_order": 0.69, "charge": -1.02, "hydrogen_bonds_accepted": 0}, {"atoms": "Si3–O6", "group": "O(Si)", "length_ang": 1.643, "bond_order": 0.69, "charge": -1.01, "hydrogen_bonds_accepted": 0}, {"atoms": "Si3–O13", "group": "O", "length_ang": 1.582, "bond_order": 0.94, "charge": -1.03, "hydrogen_bonds_accepted": 3}]}], "barrier": {"at_25_C_kJ_per_mol": {"ωB97M-V": 52.6, "PBE0-D3(BJ)": 61.8, "r²SCAN-D4": 50.9, "LC-ωPBE-D3(BJ)": 62.5, "ωB97M-V in C-PCM": 51.2}, "range_over_the_methods_kJ_per_mol": 11.6, "that_range_as_percent_of_ωB97M-V's_barrier": 22, "by_ωB97M-V_it_runs": "from the separate reactants to saddle 1", "its_parts_by_ωB97M-V_kJ_per_mol": {"energy_in_a_vacuum": -90.0, "the_continuum": 63.5, "zero_point_energy": 15.0, "thermal_enthalpy": -5.3, "minus_T_times_entropy": 69.4}, "the_same_rise_by_the_structures'_B3LYP-D4_kJ_per_mol": 65.5}, "rates": [{"celsius": 25, "barrier_by_ωB97M-V_kJ_per_mol": 52.6, "log10_of_the_rate_per_second_with_1_mol_per_L_of_etchant": {"ωB97M-V": 3.6, "PBE0-D3(BJ)": 2.0, "r²SCAN-D4": 3.9, "LC-ωPBE-D3(BJ)": 1.8, "ωB97M-V in C-PCM": 3.8}, "log10_of_the_dilute_rate_constant_from_the_separate_reactants_by_ωB97M-V_L_per_mol_s": 3.6}, {"celsius": 80, "barrier_by_ωB97M-V_kJ_per_mol": 64.6, "log10_of_the_rate_per_second_with_1_mol_per_L_of_etchant": {"ωB97M-V": 3.3, "PBE0-D3(BJ)": 2.0, "r²SCAN-D4": 3.6, "LC-ωPBE-D3(BJ)": 1.9, "ωB97M-V in C-PCM": 3.5}}], "net_reaction": {"about": "That bond's reaction with the neutral reagent, between separate molecules in the continuum with no explicit water, each at 1 mol/L but for water, which is pure. Against eight measured equilibria, ωB97M-V's net reactions are 28 kJ/mol (109%) too favourable for the four in which HF replaces a borate's OH, and 6 (47%) off on average for the rest.", "smiles": "CO[Si](O[SiH3])(O[SiH3])O[SiH3] + O >> CO[Si](O)(O[SiH3])O[SiH3] + O[SiH3]", "free_energy_at_25_C_kJ_per_mol": {"ωB97M-V": 5.5, "PBE0-D3(BJ)": 6.6, "r²SCAN-D4": 4.6, "LC-ωPBE-D3(BJ)": 8.7, "CCSD(T)": 7.6, "ωB97M-V in C-PCM": 5.8}, "energy_without_thermal_terms_by_ωB97M-V_kJ_per_mol": 20.3}, "starts_in_the_search": 8088, "series": ["Si(OSiH₃)₂R–OSiH₃, in which what changes is the group R on the centre", "Si(OSiH₃)₂(OCH₃)–OSiH₃ with each etchant"], "structures_ang": {"the separate cluster": ["C -2.039 -2.086 0.802", "O -0.681 -1.730 1.078", "Si 0.052 -0.384 0.533", "O -0.787 0.929 0.980", "Si -1.708 2.225 0.551", "O 1.518 -0.348 1.210", "Si 3.153 -0.297 0.998", "O 0.167 -0.427 -1.084", "Si 0.552 0.275 -2.524", "H -2.269 -3.006 1.355", "H -2.183 -2.268 -0.276", "H -2.727 -1.289 1.127", "H -3.085 2.027 1.058", "H -1.120 3.444 1.151", "H -1.728 2.349 -0.927", "H 3.459 -0.182 -0.449", "H 3.746 -1.539 1.543", "H 3.686 0.878 1.723", "H 1.116 1.626 -2.289", "H 1.551 -0.574 -3.213", "H -0.674 0.378 -3.347"], "the reactants' complex": ["C -0.279 -1.677 2.283", "O -0.340 -0.442 1.558", "Si 0.738 0.068 0.452", "O 0.674 -0.882 -0.862", "Si 1.298 -1.157 -2.374", "O 2.227 0.057 1.079", "Si 3.789 -0.470 1.087", "O 0.308 1.577 0.043", "Si 0.135 3.101 0.680", "O -2.111 -2.190 -0.916", "O -1.306 1.437 -2.507", "O -3.196 0.170 -1.222", "O -2.890 0.859 1.303", "H 0.663 -1.746 2.848", "H -0.356 -2.533 1.595", "H -1.125 -1.698 2.982", "H 0.189 -1.554 -3.266", "H 1.954 0.075 -2.870", "H 2.290 -2.253 -2.281", "H 4.674 0.696 1.306", "H 4.101 -1.107 -0.215", "H 3.962 -1.450 2.183", "H -0.158 3.004 2.128", "H -0.976 3.762 -0.035", "H 1.395 3.850 0.469", "H -1.179 -1.956 -0.789", "H -2.071 0.957 -2.042", "H -0.653 1.561 -1.801", "H -4.087 0.197 -1.599", "H -2.568 -1.294 -1.056", "H -2.041 0.422 1.501", "H -3.061 0.617 0.337"], "saddle 1": ["C 1.932 0.165 3.214", "O 1.920 -0.066 1.816", "Si 0.540 0.076 0.880", "O -0.442 -1.014 1.599", "Si -2.026 -1.294 1.934", "O 1.202 -0.324 -0.557", "Si 2.669 -0.806 -1.121", "O 0.134 1.636 1.137", "Si -0.891 2.823 0.643", "O -1.326 0.211 -0.696", "O -1.246 -2.178 -1.705", "O -0.580 1.307 -2.915", "O -0.299 -1.180 -4.120", "H 1.648 1.205 3.453", "H 2.949 -0.014 3.594", "H 1.238 -0.514 3.740", "H -2.073 -1.965 3.257", "H -2.644 -2.189 0.930", "H -2.793 -0.028 2.015", "H 3.085 -2.082 -0.488", "H 2.535 -1.007 -2.581", "H 3.702 0.227 -0.865", "H -0.605 3.984 1.525", "H -0.631 3.231 -0.755", "H -2.316 2.459 0.817", "H -0.324 -0.246 -3.807", "H -1.293 -1.252 -1.270", "H -0.598 -2.670 -1.181", "H 0.234 1.793 -2.723", "H -0.878 0.916 -2.014", "H -0.600 -1.668 -3.319", "H -2.222 0.466 -0.436"], "intermediate 1": ["C -0.649 -1.387 -1.787", "O -0.811 -0.434 -0.745", "Si 0.426 0.373 0.088", "O 1.526 -1.012 -0.087", "Si 2.954 -1.155 -0.861", "O 1.491 1.333 -0.791", "Si 1.496 2.936 -1.146", "O -0.674 1.717 0.352", "Si -2.159 2.003 -0.251", "O 0.578 0.251 1.775", "O 0.357 -3.172 1.245", "O -1.687 -0.073 3.242", "O -2.227 -1.905 1.187", "H 0.052 -1.025 -2.555", "H -0.283 -2.352 -1.404", "H -1.632 -1.542 -2.257", "H 4.013 -0.276 -0.294", "H 2.860 -0.884 -2.319", "H 3.407 -2.564 -0.696", "H 2.719 3.185 -1.950", "H 0.321 3.343 -1.956", "H 1.561 3.780 0.073", "H -2.545 3.383 0.157", "H -3.196 1.082 0.288", "H -2.225 1.953 -1.736", "H -0.566 -2.842 1.289", "H 0.828 -2.462 0.753", "H 1.186 -0.458 2.031", "H -0.860 0.142 2.739", "H -2.232 0.726 3.182", "H -2.171 -1.311 1.968", "H -1.858 -1.353 0.463"], "saddle 2": ["C -0.664 1.644 2.770", "O -0.881 1.659 1.364", "Si -0.545 0.336 0.384", "O 1.016 0.060 0.781", "Si 2.109 -1.157 0.557", "O -1.526 -0.847 0.949", "Si -3.096 -1.195 1.278", "O 0.051 -1.259 -1.280", "Si -0.758 -2.630 -1.512", "O 1.466 0.086 -3.005", "O 2.361 2.265 -1.595", "O 0.759 3.696 0.232", "O -0.998 1.073 -1.015", "H -1.228 0.828 3.252", "H 0.406 1.519 3.007", "H -1.009 2.602 3.186", "H 3.129 -0.925 1.617", "H 2.818 -1.087 -0.737", "H 1.540 -2.502 0.791", "H -3.237 -2.667 1.351", "H -3.487 -0.599 2.580", "H -3.982 -0.660 0.216", "H -0.324 -3.325 -2.765", "H -2.235 -2.426 -1.647", "H -0.587 -3.626 -0.410", "H 2.231 -0.438 -3.283", "H 3.119 1.940 -1.088", "H 0.149 3.045 0.638", "H 2.030 1.471 -2.090", "H 1.285 3.173 -0.414", "H -0.867 0.450 -1.750", "H 0.955 -0.505 -2.362"], "the products' complex": ["C -0.928 2.703 1.414", "O 0.039 1.684 1.155", "Si -0.246 0.318 0.268", "O -0.782 0.806 -1.208", "Si -0.643 0.645 -2.835", "O -1.513 -0.470 0.957", "Si -3.128 -0.758 0.859", "O 0.841 -3.012 -0.536", "Si -0.669 -3.456 -1.006", "O 2.757 2.348 1.358", "O 3.166 0.672 -0.898", "O 2.624 -0.451 2.436", "O 1.068 -0.562 0.211", "H -1.783 2.297 1.977", "H -0.446 3.489 2.012", "H -1.296 3.144 0.473", "H 0.443 -0.304 -3.177", "H -0.342 1.971 -3.427", "H -1.925 0.146 -3.389", "H -3.465 -1.828 1.826", "H -3.887 0.470 1.198", "H -3.498 -1.191 -0.511", "H -1.587 -3.644 0.150", "H -0.555 -4.743 -1.734", "H -1.278 -2.436 -1.902", "H 3.060 1.863 0.559", "H 3.931 0.082 -0.833", "H 2.032 -0.574 1.650", "H 2.401 0.149 -0.525", "H 2.865 0.491 2.361", "H 0.957 -2.047 -0.226", "H 1.786 2.198 1.343"]}, "run_times": ["search by a learned potential (OrbMol-v2) plus a model of solvation (32 atoms): 986 s on 32 vCPUs (Intel Xeon).", "convergence of saddles, with the descents to their ends, by B3LYP-D4 in C-PCM water, in PySCF, 2 runs (32 atoms): 930 to 1,162 s each on 16 vCPUs (AMD EPYC).", "relaxation of the lowest candidates by B3LYP-D4 in C-PCM water, in PySCF, 3 runs (32 atoms): 537 to 915 s each on 16 vCPUs (AMD EPYC, Intel Xeon).", "vibrations by B3LYP-D4 in C-PCM water, in PySCF, 5 runs (32 atoms): 811 to 1,109 s each on 32 vCPUs (AMD EPYC).", "search by a learned potential (OrbMol-v2) plus a model of solvation, 3 runs (11 to 21 atoms): 177 to 298 s each on 16 vCPUs (AMD EPYC, Intel Xeon).", "relaxation of the lowest candidates by B3LYP-D4 in C-PCM water, in PySCF, 2 runs (18 to 21 atoms): 211 to 227 s each on 8 vCPUs (AMD EPYC).", "vibrations by B3LYP-D4 in C-PCM water, in PySCF, 2 runs (18 to 21 atoms): 271 to 472 s each on 16 vCPUs (AMD EPYC, Intel Xeon).", "relaxation of the lowest candidates by B3LYP-D4 in C-PCM water, in PySCF, 3 runs (3 to 11 atoms): 17 to 108 s each on 4 vCPUs (AMD EPYC).", "vibrations by B3LYP-D4 in C-PCM water, in PySCF, 3 runs (3 to 11 atoms): 7 to 101 s each on 4 vCPUs (AMD EPYC).", "search by a learned potential (OrbMol-v2) plus a model of solvation, 2 runs (3 to 6 atoms): 10 to 18 s each on 4 vCPUs (AMD EPYC).", "def2-TZVPD single points in PySCF, in four functionals in SMD water, and in ωB97M-V also in C-PCM and a vacuum, 5 runs (32 atoms): 668 to 1,329 s each on 8 vCPUs (AMD EPYC, Intel Xeon).", "def2-TZVPD single points in PySCF, in four functionals in SMD water, and in ωB97M-V also in C-PCM and a vacuum, 5 runs (3 to 21 atoms): 18 to 458 s each on 4 vCPUs (AMD EPYC, Intel Xeon)."]}